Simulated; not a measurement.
{"formula": "Nb2O5", "space_group": "C2/c", "property": "point defect", "of": {"defect": "P on Nb's site"}, "method": {"name": "HSE06 supercell at one k-point, with the atoms relaxed from where r²SCAN left them after a search in PBEsol, and corrected for its size, with r²SCAN's changes of energy in a larger supercell of 168 atoms", "program": "VASP 6.6.1, with our DFT code for the band gap and the permittivities, and pydefect 0.10.1 for the correction", "known_error": "This sort of defect wasn't checked systematically, but donors' levels deeper than 0.1 eV were 0.3 eV from measured ones on average, and anion vacancies' 0.5 eV; those tests had no larger supercell and no relaxation in the hybrid. This method failed a later check on impurities of many sorts, though it would have passed without the cases in Ge. It missed 11 of 52 measured levels, and we allowed at most a fifth. With each missed one put at a band edge, it was off by 17% of the gap on average, and a guess of mid-gap by 24%. That leaves out 54 more, which it hadn't settled or hadn't been run for. Of the 33 in hosts other than Ge it missed 2, and was off by 9%, against that guess's 24%."}, "notes": ["Charges from +4 to −2 were calculated, in a supercell of 70 atoms whose images lie 9.7 Å apart. There, at one mean-value k-point, away from Γ, VASP relaxed 77 defect structures with PBEsol, and then, with r²SCAN, the best at each charge that the defect held. A relaxation stops, often at its first step in the second functional, once it is predicted to gain under 4 meV more in the first or 8 meV in the second, and that gain is counted. One that runs out of steps may have up to 50 meV left. The size correction (after Kumagai and Oba) uses a static permittivity of 17 to 58 by axis.", "An electron that might trap itself beside it wasn't sought. This P has no valence electron left to give once the defect's charge is 0, so at +2 and +4 the further holes are on the host's atoms. Only the nearest neighbours are listed, so longer bonds may be left out.", "The remaining notes are on the crystal's structure and ground state.", "In a wide-gap oxide of Ti, V, Nb, Ta, Mo or W, the gap in r²SCAN is typically 0 to 15% below the measured edge of absorption, by our tests."], "caution": "Some of these results are doubtful; see the notes after them.", "structure": {"cell": {"a": 12.795, "b": 4.893, "c": 5.579, "beta": 104.56}, "sites": [["Nb", "8f", 0.1403, 0.2423, 0.251], ["O", "4e", 0, 0.1058, 0.25], ["O", "8f", 0.1099, 0.4453, 0.9733], ["O", "8f", 0.2055, 0.07, 0.6281]], "relaxed_in": "r²SCAN", "starting_structure": "a measured one from the Crystallography Open Database"}, "values": {"host_band_gap_eV": 4.1, "stable_charges": [4, 2, 0, -2], "transition_levels": [{"charges": "+4/+2", "above_valence_band_eV": 1.34, "below_conduction_band_eV": 2.76}, {"charges": "+2/0", "above_valence_band_eV": 1.63, "below_conduction_band_eV": 2.47}, {"charges": "0/-2", "above_valence_band_eV": 4.0, "below_conduction_band_eV": 0.09}]}, "ground_state": {"method": "r²SCAN", "program": "our DFT code", "energy_above_hull_meV_per_atom": 0, "magnetic_order": "none"}, "notes_on_the_results": {"notes": ["VASP then relaxed the perfect cell and eight of the defect's structures in HSE06, on the same lattice. The perfect cell's atoms moved by up to 0.05 Å, which gained 0.19 eV, and the defect's structures were given the same moves beforehand. The valence-band top is the perfect cell's highest level, moved by r²SCAN's step from its k-point to the true top. The gap of 4.10 eV is HSE06's by our DFT code on r²SCAN's structure, plus the 0.03 eV by which relaxing widened it at the cell's k-point.", "With r²SCAN, VASP also relaxed the states that are stable or nearly so in a larger supercell, of 168 atoms whose images lie 12.8 Å apart, and corrected them likewise. That changed their energies by +0.52 eV at +4, +0.39 eV at +3, +0.25 eV at +2, +0.05 eV at +1, +0.01 eV at 0, +0.02 eV at −1 and +0.09 eV at −2. HSE06 wasn't run in that cell, and its energies at those charges are given the same changes. A still larger cell might move a level by up to as much again, either way.", "As the Fermi level rises through the gap, the defect's charge goes from +4 to +2, then 0, then −2. (+4/+2) lies 1.34 eV above the valence-band top and 2.76 eV below the conduction-band bottom. It takes more than one electron at once (negative U), and there the charge +3 lies 0.72 eV higher. (+2/0) lies 1.63 eV above the valence-band top and 2.47 eV below the conduction-band bottom. It takes more than one electron at once (negative U), and there the charge +1 lies 0.65 eV higher. (0/−2) lies 4.00 eV above the valence-band top and 0.09 eV below the conduction-band bottom. It takes more than one electron at once (negative U), and there the charge −1 lies 0.37 eV higher.", "Counting from the valence-band top, the study from r²SCAN's energies, in HSE06's gap of 4.07 eV on r²SCAN's structure, has (+4/+2) at 1.18 eV; (+2/0) at 1.48 eV; (0/−2) at 3.92 eV.", "At a charge of 0, it has 4 O at 1.51 to 1.62 Å, where Nb had 5 O at 1.78 to 2.12 Å (of which 1 O is now 2.80 Å away), and lies 0.5 Å off the site. At a charge of −2, it has 3 O at 1.58 to 1.68 Å, where Nb had 5 O at 1.78 to 2.12 Å (of which 2 O are now 2.58 to 2.66 Å away), and lies 0.5 Å off the site. At a charge of +2, it has 4 O at 1.50 to 1.64 Å, where Nb had 5 O at 1.78 to 2.12 Å (of which 1 O is now 2.50 Å away), and lies 0.6 Å off the site, and one O atom has moved 1.2 Å towards the defect's site, and two O have formed a bond of 1.44 Å. At a charge of +4, it has 4 O at 1.52 to 1.64 Å, where Nb had 5 O at 1.78 to 2.12 Å (of which 2 O are now 2.48 to 2.89 Å away), and lies 0.9 Å off the site, and 2 O atoms have moved 1.2 to 1.4 Å off their sites, and two O have formed a bond of 1.41 Å.", "The defect's own relaxation in HSE06 gained 0.06 eV at +4, 0.20 eV at +3, 0.05 eV at +2, 0.07 eV at +1, 0.04 eV at 0, 0.07 eV at −1 and 0.05 eV at −2.", "The following capture's numbers are only for information, and aren't settled, since one of its two states isn't counted as stable. At a charge of −2 the defect can capture a hole from the valence-band top, which frees 3.63 eV. The atoms then move, by 1.9 amu^½ Å in mass-weighted distance, and give 1.07 eV to phonons, so the emission peaks at 2.56 eV. Of that relaxation, 0.25 eV is the correction for the cell's size, mostly for the ions' polarisation beyond it. The motion and its forces are only those within the cell. By the forces that set off that motion, the phonons' mean energy is 86 meV, and so the Huang–Rhys factor is 12. That makes the band 0.71 eV wide at half its height in the cold, and 0.74 eV at 300 K. The two states' parabolas cross 1.5 eV up, which is the classical barrier to capture without light. Any error in HSE06's gap passes into these energies. This capture is at the level (−1/−2), 3.63 eV above the valence-band top and 0.47 eV below the conduction-band bottom. That isn't among the levels above, since the state at a charge of −1 misses being stable by 0.37 eV where it comes nearest. In that state, with one unpaired electron and 45% of the atoms' spin on one P, it has 3 O at 1.52 to 1.58 Å, where Nb had 5 O at 1.78 to 2.12 Å (of which 2 O are now 2.48 to 2.73 Å away), and lies 0.6 Å off the site.", "That near the conduction-band bottom, and at so high a charge, (0/−2) may not lie in the gap at all, given the error of the correction for the cell's size.", "In the study in r²SCAN, but for the move of the valence-band top to HSE06's, the last hole at a charge of +4 is bound hardly more deeply, if at all, than one that traps itself in the perfect crystal, which gains 0.43 eV with its self-interaction avoided. So it may belong or pass to the host, and that charge may not be stable. In such a compound of Nb, HSE06's gap may be too wide as well as too narrow, and the levels' depths err with it.", "The functionals r²SCAN, HSE06 and DD-RSH-CAM agree that this defect can turn positive (a donor level) or negative (an acceptor level), and that it is stable at a charge of +4, +2, 0 and −2. A level counts here however deep it is, and needn't dope the crystal. Of the levels that can be compared, (+4/+2) differs most: r²SCAN, HSE06 and DD-RSH-CAM put it 29%, 33% and 41% of the way up their gaps, and differ by 12% of the gap. These results aren't independent: each hybrid starts from r²SCAN's structures and spins and tries no other charge, and r²SCAN takes HSE06's band edges."]}, "run_times": {"this_property": ["Our DFT code, r²SCAN single point (14 atoms, 60 k-points): 4 s on 4 vCPUs (AMD EPYC).", "Our DFT code, HSE06 single point with band energies (14 atoms, 36 k-points, bands at 7 k-points): 54 s on 16 vCPUs (AMD EPYC).", "Our DFT code, r²SCAN single point with band energies (14 atoms, 120 k-points, bands at 4 k-points): 5 s on 4 vCPUs (AMD EPYC).", "Our DFT code, r²SCAN DFPT Γ-point phonons, permittivity and Born charges with their ground state (14 atoms, 60 k-points, further k-points of its own for the field's response): 16 s on 16 vCPUs (AMD EPYC).", "pydefect, finite-size charge corrections, 112 runs: 1 to 8 s each on 4 vCPUs, summing to 5.2 min.", "Its runs, timed or not, include those on the perfect crystal, and the semilocal search for the defect's structures."]}}